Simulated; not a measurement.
{"material": "RuAl(110) on LaAlO₃(11−20) (rhombohedral perovskite structure)", "family": "metal films on oxides and halides", "design": {"metal": "RuAl(110)", "substrate": "LaAlO3(11-20)"}, "interface": "RuAl(110) on LaAlO₃(11−20) (rhombohedral perovskite structure)", "metal_structure": "caesium chloride", "model": "A clean film on a clean face, at 0 K. It is strained to a common cell with at least six of its atoms to a layer, and never to a smaller one or a multiple of that, even where the two lattices match, so it usually meets the face at many different sites. The work of adhesion is the work to part them, or twice the metal's surface energy if that is less. The contact angle follows from it by the Young–Dupré equation.", "method": "r²SCAN+rVV10 with PAW at 450 eV, in the DFT code. The learned potential PET-MAD searched for the face's reconstruction and the film's placing, and DFT relaxed the lowest that it found, with the ceramic's lower half held and the film's outer layers rigid. There is no dipole correction. Each material's crystal and surface energy, and an insulator's band edges, were calculated once beforehand, and aren't among this design's timed runs.", "check_against_measurements": {"summary": "The work of adhesion was compared with published wetting, mostly read at second hand (Harding 1970, Ogino 1973, Li 1992, Gladkikh 2015, and others). Nearly all is of liquid drops, whose works were divided by 0.78, the median ratio of the liquids' measured tensions to the calculated surface energies. On 46 pairs, changes were 0.73 J/m² off, against 0.84 for predicting none, but changes of substrate alone were no better than predicting none, and Fe, Co and Ni on silica came out about 1 J/m² too low. So the least change is supported only for a change of metal. A single contact angle, fitted to all pairs, does better, at 0.60. Pairs that reacted in the laboratory were left out, though some are allowed here, such as Ti on MgO. The angle was not scored, and the height and the barrier are unchecked. Three pairs that were found later, on Y₂O₃ and BaTiO₃, were missed by 0.4 to 0.6 J/m², and leave those figures nearly as they are. Only 16 of the listed crystals were compared, so the rest are unchecked, as are films of Sb, Bi and compounds.", "properties": {"work of adhesion": {"bar": "missed, with an error in a change of 0.73 J/m² where at most 0.45 was allowed, and 73% of signs right where 80% were needed", "least_change_taken_as_resolved": "0.8 J/m²"}}, "failed": {"a work of adhesion's change between two substrates": "an error in a change of 0.68 J/m², against a bar of 0.45 and 0.60 for predicting no change"}}, "known_limit": "The work to part is the strained film's, while the metal's surface energy is the unstrained one. The contact angle, the cap on the work of adhesion and any interface energy therefore mix the two, and may be biased where the strain changes the film's area by over 5%, as it does in this cell. The size of that bias wasn't calculated.", "warnings": ["The film is perfectly ordered, and none of its elements is let gather at a face. Its contact angle is only formal."], "work_of_adhesion_J_per_m2": 1.65, "work_to_part_J_per_m2": 1.65, "work_to_part_before_sides_relax_J_per_m2": 2.3, "work_to_part_by_PET_MAD_J_per_m2": 1.38, "given_back_as_sides_relax_J_per_m2": {"film": 0.16, "ceramic": 0.49}, "contact_angle_degrees": 113, "metal_surface_energy_J_per_m2": 2.7, "ceramic_surface_energy_mean_of_both_faces_J_per_m2": 1.86, "first_layer_above_highest_ceramic_atom_angstrom": 1.61, "first_layer_to_nearest_ceramic_atom": {"Al–O": {"least_angstrom": 1.88, "mean_angstrom": 2.25, "film_atoms": 3, "film_atoms_near_the_least": 2, "near_means_within_angstrom": 0.35}, "Al–La": {"least_angstrom": 3.07, "mean_angstrom": 3.4, "film_atoms": 3, "film_atoms_near_the_least": 2, "near_means_within_angstrom": 0.35}, "Al–Al": {"least_angstrom": 2.85, "mean_angstrom": 3.43, "film_atoms": 3, "film_atoms_near_the_least": 1, "near_means_within_angstrom": 0.35}, "Ru–O": {"least_angstrom": 2.31, "mean_angstrom": 2.6, "film_atoms": 3, "film_atoms_near_the_least": 2, "near_means_within_angstrom": 0.35}, "Ru–La": {"least_angstrom": 3.13, "mean_angstrom": 3.27, "film_atoms": 3, "film_atoms_near_the_least": 3, "near_means_within_angstrom": 0.35}, "Ru–Al": {"least_angstrom": 3.07, "mean_angstrom": 3.33, "film_atoms": 3, "film_atoms_near_the_least": 2, "near_means_within_angstrom": 0.35}}, "in_the_top_angstrom_of_a_cell_of_the_bare_face": "3 O and 2 La", "area_angstrom2": 40.4, "film_principal_strains": [0.0382, 0.0354], "angle_as_laid_between_film_shortest_in_plane_bond_and_face_shortest_repeat_degrees": 0.0, "k_mesh": [5, 4, 1], "electron_barrier_with_HSE06_edges_eV": 1.51, "ceramic_HSE06_gap_on_its_mesh_eV": 5.29, "barrier_range_over_the_middle_atoms_eV": 0.26, "barrier_definition": "The bulk's HSE06 conduction edge, lined up on the electrostatic potential at the slab's middle atoms, less the slab's r²SCAN+rVV10 Fermi level. The range is the span of those atoms' line-ups. That span is between single sites of a thin, relaxed slab, and isn't the mean's error. In 173 test designs the innermost atoms alone moved the mean by at most about 0.25 eV.", "bulk_HSE06_and_r2SCAN_edges_seconds_on_16_CPUs": 36, "crystals": ["LaAlO₃ is indexed in R-3c, with a = 5.353 Å, c = 13.077 Å, as DFT relaxed it. It started from the Crystallography Open Database's entry 1521190, which PET-MAD relaxed first.", "RuAl is indexed in Pm-3m, with a = 2.977 Å, as DFT relaxed it. It started from the Crystallography Open Database's entry 1527371, which PET-MAD relaxed first."], "structure_relaxed_by_PET_MAD": {"cell_angstrom": [[-0.014, 5.344, 0.0], [-7.564, 0.0, 0.0], [0.0, 0.0, 28.988]], "elements": ["O", "O", "O", "La", "La", "Al", "Al", "O", "O", "O", "O", "O", "O", "La", "La", "Al", "Al", "O", "O", "O", "O", "O", "O", "La", "La", "Al", "Al", "O", "O", "O", "O", "O", "O", "La", "La", "Al", "Al", "O", "O", "O", "Al", "Al", "Al", "Ru", "Ru", "Ru", "Al", "Al", "Al", "Ru", "Ru", "Ru", "Al", "Al", "Al", "Ru", "Ru", "Ru", "Al", "Al", "Al", "Ru", "Ru", "Ru"], "positions_angstrom": [[-3.806, 1.671, 5.5], [-7.553, 3.668, 5.5], [-1.905, 5.341, 6.412], [-1.898, 2.67, 6.418], [-5.68, 2.669, 6.457], [-0.032, 5.124, 6.594], [-3.764, 0.216, 6.594], [-5.687, 5.342, 6.539], [-3.74, 3.911, 7.615], [-0.057, 1.429, 7.616], [-0.078, 4.144, 8.091], [-3.719, 1.197, 8.091], [-5.68, 2.671, 9.063], [-5.687, 5.342, 9.209], [-1.904, 5.342, 9.22], [-3.802, 2.677, 9.187], [-7.558, 2.665, 9.187], [-1.898, 2.671, 9.292], [-7.461, 1.261, 10.464], [-3.898, 4.082, 10.464], [-7.468, 3.933, 10.614], [-3.891, 1.41, 10.614], [-1.906, 5.345, 11.767], [-1.9, 2.668, 11.82], [-5.682, 2.678, 11.834], [-7.573, 5.346, 11.875], [-3.786, -0.009, 11.884], [-5.685, 5.342, 12.014], [-3.679, 3.884, 13.068], [-0.117, 1.428, 13.092], [-3.691, 1.194, 13.438], [-0.101, 4.114, 13.383], [-5.676, 2.654, 14.363], [-5.708, 5.381, 14.578], [-1.875, 5.324, 14.589], [-3.796, 2.728, 14.502], [-0.013, 2.63, 14.504], [-1.904, 2.67, 14.716], [-7.48, 1.253, 15.725], [-3.876, 4.109, 15.708], [-4.815, 4.036, 17.335], [-2.298, 5.839, 17.57], [-7.386, 7.596, 17.315], [-4.721, 6.66, 17.336], [-2.359, 3.122, 17.157], [-7.282, 4.865, 17.216], [-6.074, 5.759, 19.324], [-3.526, 7.596, 19.337], [-8.581, 3.996, 19.281], [-3.561, 4.87, 19.372], [-8.557, 6.71, 19.37], [-6.061, 3.084, 19.305], [-4.794, 3.998, 21.383], [-2.277, 5.779, 21.383], [-7.324, 7.56, 21.383], [-4.801, 6.669, 21.383], [-2.27, 3.107, 21.383], [-7.318, 4.888, 21.383], [-6.059, 5.779, 23.488], [-3.543, 7.56, 23.488], [-8.576, 3.997, 23.488], [-3.536, 4.888, 23.488], [-8.583, 6.669, 23.488], [-6.052, 3.107, 23.488]]}, "structure_relaxed_by_DFT": {"cell_angstrom": [[-0.014, 5.344, 0.0], [-7.564, 0.0, 0.0], [0.0, 0.0, 28.988]], "elements": ["O", "O", "O", "La", "La", "Al", "Al", "O", "O", "O", "O", "O", "O", "La", "La", "Al", "Al", "O", "O", "O", "O", "O", "O", "La", "La", "Al", "Al", "O", "O", "O", "O", "O", "O", "La", "La", "Al", "Al", "O", "O", "O", "Al", "Al", "Al", "Ru", "Ru", "Ru", "Al", "Al", "Al", "Ru", "Ru", "Ru", "Al", "Al", "Al", "Ru", "Ru", "Ru", "Al", "Al", "Al", "Ru", "Ru", "Ru"], "positions_angstrom": [[-3.806, 1.671, 5.5], [-7.553, 3.668, 5.5], [-1.905, 5.341, 6.412], [-1.898, 2.67, 6.418], [-5.68, 2.669, 6.457], [-0.032, 5.124, 6.594], [-3.764, 0.216, 6.594], [-5.687, 5.342, 6.539], [-3.74, 3.911, 7.615], [-0.057, 1.429, 7.616], [-0.078, 4.144, 8.091], [-3.719, 1.197, 8.091], [-5.68, 2.671, 9.063], [-5.687, 5.342, 9.209], [-1.904, 5.342, 9.22], [-3.802, 2.677, 9.187], [-7.558, 2.665, 9.187], [-1.898, 2.671, 9.292], [-7.461, 1.261, 10.464], [-3.898, 4.082, 10.464], [-7.468, 3.933, 10.614], [-3.891, 1.41, 10.614], [-1.904, 5.34, 11.748], [-1.902, 2.672, 11.854], [-5.681, 2.678, 11.854], [-7.568, 5.346, 11.879], [-3.791, 0.002, 11.885], [-5.686, 5.355, 11.996], [-3.702, 3.906, 13.07], [-0.113, 1.438, 13.081], [-3.684, 1.216, 13.398], [-0.087, 4.124, 13.374], [-5.678, 2.642, 14.353], [-5.694, 5.386, 14.592], [-1.877, 5.334, 14.583], [-3.794, 2.741, 14.483], [-0.012, 2.622, 14.492], [-1.904, 2.697, 14.645], [-7.518, 1.24, 15.736], [-3.871, 4.084, 15.731], [-4.828, 4.018, 17.345], [-2.299, 5.811, 17.59], [-7.439, 7.611, 17.318], [-4.739, 6.653, 17.376], [-2.358, 3.085, 17.18], [-7.29, 4.846, 17.235], [-6.082, 5.718, 19.358], [-3.512, 7.562, 19.368], [-8.578, 3.959, 19.309], [-3.558, 4.828, 19.384], [-8.552, 6.674, 19.388], [-6.061, 3.053, 19.314], [-4.793, 3.967, 21.397], [-2.276, 5.748, 21.397], [-7.323, 7.53, 21.397], [-4.8, 6.639, 21.397], [-2.269, 3.077, 21.397], [-7.316, 4.858, 21.397], [-6.058, 5.748, 23.502], [-3.541, 7.53, 23.502], [-8.575, 3.967, 23.502], [-3.534, 4.858, 23.502], [-8.581, 6.639, 23.502], [-6.051, 3.077, 23.502]]}, "run_times": ["search of a film's placings with PET-MAD (64 atoms): 62 s on 16 vCPUs (AMD EPYC).", "r²SCAN+rVV10 relaxation of a slab, 5 runs (24 to 64 atoms): 37 to 131 s each on 16 vCPUs (AMD EPYC, Intel Xeon).", "r²SCAN+rVV10 levels of a slab (64 atoms): 30 s on 16 vCPUs (AMD EPYC)."]}